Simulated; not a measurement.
{"formula": "Lu5Pb3", "space_group": "P6_3/mcm", "property": "electric field gradients and quadrupole couplings", "method": {"name": "r²SCAN", "program": "dft", "known_error": "In our tests on 74 crystals, 83 quadrupole couplings of various elements lay typically 10% from the measured ones, and within 25% four times in five, though small ones can be far off."}, "notes": ["The gradients are for atoms at rest. Vzz is the tensor's principal value of largest size. A coupling is the size of eQVzz/h, for the isotope's tabulated quadrupole moment Q (Stone, IAEA, INDC(NDS)-0833, 2021). A site's number counts its element's sites in the structure's order.", "Spin–orbit coupling is left out, which can move the gradients at and beside Lu and Pb. In our tests it moved some heavy elements' by next to nothing, and Bi's in Bi₂Se₃ by over half.", "We haven't compared a gradient at Pb with measurement, so the known error doesn't cover it."], "caution": "Some of these results are doubtful; see the notes after them.", "structure": {"cell": {"a": 8.805, "c": 6.44}, "sites": [["Lu", "4d", "1/3", "2/3", 0], ["Lu", "6g", 0.2359, 0, 0.25], ["Pb", "6g", 0.606, 0, 0.25]], "relaxed_in": "r²SCAN", "starting_structure": "a calculated one from the Materials Project"}, "values": {"sites": {"Lu1": {"Vzz_1e21_V_per_m2": -3.28, "asymmetry": 0.0, "Vzz_axis": "along c (towards a neighbouring Lu)", "isotope": "175Lu", "quadrupole_coupling_size_MHz": 277, "highest_NQR_line_MHz": 59.3}, "Lu2": {"Vzz_1e21_V_per_m2": -8.66, "asymmetry": 0.54, "Vzz_axis": "at right angles to c (towards a neighbouring Pb)", "isotope": "175Lu", "quadrupole_coupling_size_MHz": 730, "highest_NQR_line_MHz": 152}, "Pb": {"Vzz_1e21_V_per_m2": 22.6, "asymmetry": 0.04}}}, "ground_state": {"method": "r²SCAN", "program": "dft", "energy_above_hull_meV_per_atom": 0, "magnetic_order": "none"}, "notes_on_the_results": {"notes": ["At Pb, a coarser mesh of k-points may change the gradient by up to a quarter, or by 0.04 × 10²¹ V/m² where it is small."]}, "run_times": {"this_property": ["r²SCAN single point with electric field gradients (16 atoms, 640 k-points): 34 s on 16 vCPUs (AMD EPYC).", "r²SCAN single point with electric field gradients (16 atoms, 288 k-points): 65 s on 4 vCPUs (AMD EPYC).", "Together these used 13 vCPU-minutes."]}}